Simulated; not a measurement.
{"formula": "Cu2Ge", "space_group": "P-62m", "property": "orbital make-up of the electronic states", "method": {"name": "r²SCAN, with Löwdin's projections of the states", "program": "our DFT code", "known_error": "In our tests on 61 crystals, our DFT code and VASP agreed within 0.05 eV on a centre and 1 point on a share nine times in ten, but another choice of orbitals often changes a share by 10 to 60% of itself, and typically moves a centre by 0.1 eV, or by 0.3 for an early metal's d and 0.7 for a metal's p."}, "notes": ["Our DFT code projects the states on free atoms' orbitals, made orthogonal by Löwdin's method, and our own script averages over energy, so counts and shares are approximate.", "A shell's centre is the mean energy of the middle 80% of its filled states, over all its element's atoms, and its marks are the means around their 10% and 90% points. Its count includes its share of the bonds, so a formally empty shell has one too.", "Energies are from the Fermi level, and states are counted down to −12 eV, or −17 for Ge 4s and Ge 4p. A shell may have gaps between its marks, so its centre is a mean and needn't be a level. Weight in a distant band can pull a mark far out, and the centre too.", "Densities of states are of both spins, and are converged to about 5%, except beside narrow peaks and in dips. Those at the Fermi level are averaged over about 0.1 eV, so beside a steep edge they take in its tail.", "The rest of the states lies in shells that aren't named, such as most elements' outer s, or in no orbital, as between the atoms. Most metals' empty p shells aren't projected on, so their neighbours' counts and shares take in part of that weight."], "caution": "The crystal's structure or ground state is in some doubt; see the notes after the results.", "structure": {"cell": {"a": 7.015, "c": 2.775}, "sites": [["Cu", "3f", 0.3649, 0, 0], ["Cu", "3g", 0.6978, 0, 0.5], ["Ge", "1a", 0, 0, 0], ["Ge", "2d", "1/3", "2/3", 0.5]], "relaxed_in": "r²SCAN", "starting_structure": "a calculated one from the Alexandria database"}, "values": {"filled_shells": {"Cu 3d": {"electrons_per_atom": 9.7, "centre_eV": -3.63, "lower_mark_eV": -5.0, "upper_mark_eV": -2.5}, "Ge 4s": {"electrons_per_atom": 1.6, "centre_eV": -9.25, "lower_mark_eV": -12.1, "upper_mark_eV": -2.1}, "Ge 4p": {"electrons_per_atom": 3.3, "centre_eV": -4.47, "lower_mark_eV": -8.2, "upper_mark_eV": -0.8}}, "states_at_the_fermi_level_per_eV_per_atom": 0.27, "mean_states_per_eV_per_atom_in_ranges_from_the_fermi_level": {"−1.5 to 0 eV": 0.33, "−0.3 to 0 eV": 0.26, "0 to 0.3 eV": 0.26, "0 to 1.5 eV": 0.28}, "shares_at_the_fermi_level_percent": {"Ge 4p": 48, "Cu 3d": 27, "Ge 4s": 9, "the rest": 16}, "states_at_the_fermi_level_per_eV_per_atom_of_its_element": {"Cu 3d": 0.11, "Ge 4s": 0.075, "Ge 4p": 0.38}}, "ground_state": {"method": "r²SCAN", "program": "our DFT code", "energy_above_hull_meV_per_atom": 120, "magnetic_order": "none"}, "notes_on_the_results": {"notes": ["Within 1.5 eV of the Fermi level the density of states, per eV and atom and averaged over about 0.1 eV, is highest (0.43) at −0.95 eV. Within 1.5 eV of the Fermi level it is lowest (0.22) at +0.40 eV.", "The remaining notes are on the crystal's structure and ground state.", "Another structure of this formula, one from Alexandria in space group P4/nmm, lies 39 meV per atom below the crystal."]}, "run_times": {"this_property": ["Our DFT code, r²SCAN single point with density of states (9 atoms, 468 k-points, 2,904-point k-mesh for the density of states): 85 s on 4 vCPUs (AMD EPYC)."]}}